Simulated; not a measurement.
{"formula": "Ca2BiFeO6", "space_group": "C2/m", "property": "Bader charges", "method": {"name": "r²SCAN+U (U = 2.5 eV on Fe), with Bader's analysis of the density", "program": "our DFT code", "known_error": "In our tests on over 100 crystals, our DFT code's and VASP's mean charges of an element differed by 0.01 e in the median, and by about 0.3 e at most, in perchlorates, where our DFT code's match a calculation with all the electrons."}, "notes": ["A Bader charge is not an oxidation state: in a salt it's usually smaller, and in an alloy it also counts how the atoms share the space.", "Our own script averages the atoms' charges, and gives any maximum of the density on a bond between two like atoms of a non-metal or metalloid to those atoms.", "The values leave out spin–orbit coupling.", "The remaining notes are on the crystal's structure and ground state.", "In our tests on oxides, the gap in r²SCAN with a U missed measured ones by 0.5 eV on average, and was about as often too wide as too narrow.", "r²SCAN+U can choose the wrong magnetic order, or give one to a crystal that really has none."], "values": {"mean_charges_e": {"Ca": 1.62, "Bi": 2.57, "Fe": 1.96, "O": -1.29}, "mean_basin_volumes_Å3": {"Ca": 12.1, "Bi": 12.2, "Fe": 7.4, "O": 13.5}}, "structure": {"cell": {"a": 9.647, "b": 5.623, "c": 5.609, "beta": 124.72}, "sites": [["Ca", "4i", 0.2482, 0, 0.7254], ["Bi", "2a", 0, 0, 0], ["Fe", "2d", 0, 0.5, 0.5], ["O", "4i", 0.255, 0, 0.1455], ["O", "8j", 0.0616, 0.255, 0.3178]], "relaxed_in": "r²SCAN+U (U = 2.5 eV on Fe)", "starting_structure": "a calculated one from the Alexandria database"}, "ground_state": {"method": "r²SCAN+U", "program": "our DFT code", "energy_above_hull_meV_per_atom": 19, "magnetic_order": "antiferromagnetic"}, "run_times": {"this_property": ["Our DFT code, r²SCAN+U single point with Bader charges (20 atoms, 150 k-points, spin-polarised): 50 s on 16 vCPUs (AMD EPYC)."]}}